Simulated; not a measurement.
{"formula": "SbTe2", "space_group": "P-3m1", "property": "Mössbauer parameters", "of": {"nucleus": "121Sb"}, "method": {"name": "r²SCAN+rVV10", "program": "dft", "known_error": "In our tests its isomer shifts missed 16 measured ones by 0.5 mm/s on average, and its quadrupole couplings missed 83 measured ones of various elements, three of them Sb's, by 10% in the median."}, "notes": ["The parameters are for atoms at rest. Velocities are for the γ ray of 37.13 keV. The coupling is eQVzz, for the ground level's tabulated quadrupole moment Q of −543 mb (Stone, IAEA, INDC(NDS)-0833, 2021).", "The isomer shift is against InSb, from the density at the nucleus by a straight line that is fitted to the measured shifts of 16 sites. In our tests that line put InSb itself at +0.47 mm/s, and not at zero. How well it ranks similar crystals hasn't been tested.", "Spin–orbit coupling is left out, which can move the gradients at and beside Sb and Te. In our tests it moved some heavy elements' by next to nothing, and Bi's in Bi₂Se₃ by over half."], "values": {"sites": {"Sb": {"isomer_shift_mm_per_s": -3.84, "quadrupole_coupling_mm_per_s": -2.1, "Vzz_1e21_V_per_m2": 4.79, "asymmetry": 0, "Vzz_axis": "along c"}}}, "structure": {"cell": {"a": 4.123, "c": 6.481}, "sites": [["Sb", "1a", 0, 0, 0], ["Te", "2d", "1/3", "2/3", 0.2857]], "relaxed_in": "r²SCAN+rVV10", "starting_structure": "a calculated one from the Materials Project"}, "ground_state": {"method": "r²SCAN+rVV10", "program": "dft", "energy_above_hull_meV_per_atom": 64, "magnetic_order": "none"}, "notes_on_the_results": {"notes": ["By Löwdin's projections, Sb's valence shell holds 1.82 s and 2.85 p electrons, of which the p orbital along the axis of Vzz holds 0.91 electrons, and the two across it 0.97 each on average. These counts move charge from anions to cations, so they compare only between sites with like neighbours, and to about 0.03 electron. In our tests an imbalance of under 0.2 electron followed the gradient poorly. In a few test crystals an s electron was worth about −19 mm/s of shift, and a p electron +1."]}, "run_times": {"this_property": ["r²SCAN+rVV10 single point with electric field gradients, 2 runs (3 atoms): 7 s (5,200 k-points) and 14 s (12,393 k-points) on 16 vCPUs (AMD EPYC).", "r²SCAN+rVV10 single point (3 atoms, 2,250 k-points): 18 s on 4 vCPUs (AMD EPYC).", "Together these used 6.8 vCPU-minutes."]}}